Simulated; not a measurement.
{"formula": "SrSiN2", "space_group": "C2/c", "property": "effective masses", "method": {"name": "r²SCAN without spin–orbit coupling or phonons, as the bare bands' conductivity masses, averaged over each edge's carriers at 300 K", "program": "The DFT code and BoltzTraP2 26.3.1", "known_error": "We have no test on bands as narrow as its holes', whose masses depend strongly on the functional, and whose real carriers often hop as small polarons, while in our tests the electrons' masses of 12 semiconductors were 8% off HSE06's."}, "notes": ["A carrier's mass is the harmonic mean over directions.", "The distance to the next band is the least at one k-point, among the states within 0.1 eV of the edge.", "The remaining notes are on the crystal's structure and ground state.", "The gap in r²SCAN is typically 20 to 30% too narrow, by our tests."], "structure": {"cell": {"a": 8.441, "b": 8.441, "c": 11.774, "beta": 100.26}, "sites": [["Sr", "8f", 0.0335, 0.188, 0.3856], ["Sr", "8f", 0.2144, 0.4386, 0.104], ["Si", "8f", 0.1015, 0.1886, 0.6626], ["Si", "8f", 0.1448, 0.4349, 0.837], ["N", "4e", 0, 0.449, 0.25], ["N", "4e", 0, 0.9272, 0.25], ["N", "8f", 0.043, 0.3116, 0.9253], ["N", "8f", 0.2081, 0.0621, 0.5824], ["N", "8f", 0.2391, 0.3116, 0.7502]], "relaxed_in": "r²SCAN", "starting_structure": "a calculated one from the Alexandria database"}, "values": {"electron_mass_mₑ": 0.6, "electron_masses_by_direction_mₑ": {"at 6° from the normal to the ab plane": 1.1, "across that direction": 0.49}, "electron_density_of_states_mass_mₑ": 0.62, "effective_density_of_conduction_states_at_300_K_per_cm3": 1.2e+19, "conduction_bottom_at": "Γ", "distance_to_the_next_conduction_band_eV": 0.49, "hole_mass_mₑ": 4.0, "hole_masses_by_direction_mₑ": {"at 2° from the normal to the bc plane": 3.0, "along b": 3.2, "at 2° from c": 11}, "hole_density_of_states_mass_mₑ": 5.1, "effective_density_of_valence_states_at_300_K_per_cm3": 2.9e+20, "valence_top_at": "Γ", "distance_to_the_next_valence_band_eV": 0.0}, "ground_state": {"method": "r²SCAN", "program": "dft", "energy_above_hull_meV_per_atom": 41, "magnetic_order": "none"}, "notes_on_the_results": {"notes": ["The remaining notes are on the crystal's structure and ground state.", "The crystal lies 41 meV per atom above another structure of this formula, a measured one (COD 4343851) in space group P2_1/c."]}, "run_times": {"this_property": ["r²SCAN single point with band energies, 6 runs (32 atoms, 24 k-points): from 17 s (bands at 37 k-points) to 79 s (bands at 238 k-points) on 16 vCPUs, summing to 3.5 min.", "r²SCAN single point with band energies (32 atoms, 24 k-points, bands at 1 k-point): 12 s on 4 vCPUs (AMD EPYC).", "BoltzTraP2, band interpolation and Boltzmann transport (32 atoms, 12 bands, 544 irreducible k-points): 19 s on 4 vCPUs (AMD EPYC).", "Together these used 57 vCPU-minutes."]}}